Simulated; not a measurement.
{"formula": "TiVB", "space_group": "Cmcm", "property": "plasma frequency and Fermi velocity", "method": {"name": "r²SCAN", "program": "The DFT code and BoltzTraP2 26.3.1", "known_error": "In our tests on 28 metals, its plasma frequencies missed the measured ones by 13% in the median and were mostly too high, most of all in the magnets Fe and FeSn, at 1.7 and 2.6 times the measured."}, "notes": ["BoltzTraP2 interpolated the bands from 2212 irreducible k-points. The sums over the Fermi surface are at 300 K, without spin–orbit coupling, averaged over magnetic domains. The plasma frequency is Drude's, unscreened. All electrons are taken to have one mean free path λ, which isn't calculated. Correlations that make electrons heavier are left out.", "These are the figures of the magnetic order that is given, and can change much with that order.", "The remaining notes are on the crystal's structure and ground state.", "r²SCAN can give a metal moments that are too large, or that the real one lacks, and can choose the wrong order."], "values": {"plasma_frequency_eV": 2.79, "rms_fermi_velocity_1e5_m_per_s": 2.11, "resistivity_times_mean_free_path_1e-16_ohm_m2": 14.9, "lowest_plasma_frequency_eV": 2.46, "highest_plasma_frequency_eV": 3.11, "resistivity_times_mean_free_path_along_best_axis_1e-16_ohm_m2": 12.4, "resistivity_times_mean_free_path_along_worst_axis_1e-16_ohm_m2": 18.5}, "structure": {"cell": {"a": 3.215, "b": 14.563, "c": 3.044}, "sites": [["Ti", "4c", 0, 0.086, 0.25], ["V", "4c", 0, 0.2984, 0.25], ["B", "4c", 0, 0.4676, 0.25]], "relaxed_in": "r²SCAN", "starting_structure": "a calculated one from the Alexandria database"}, "ground_state": {"method": "r²SCAN", "program": "dft", "energy_above_hull_meV_per_atom": 63, "magnetic_order": "antiferromagnetic"}, "notes_on_the_results": {"notes": ["The plasma frequency is 3.11 eV along c, 2.75 along a and 2.46 along b, with a root mean square of 2.79. On their own k-mesh, these sums have 0.79 states per eV and atom at the Fermi level.", "The resistivity times λ is 12.4 × 10⁻¹⁶ Ω m² along c, 15.2 along a and 18.5 along b, with a harmonic mean of 14.9."]}, "run_times": {"this_property": ["r²SCAN single point with band energies, 7 runs (12 atoms, 660 k-points, spin-polarised): from 35 s (bands at 281 k-points) to 70 s (bands at 757 k-points) on 16 vCPUs (AMD EPYC), summing to 5.5 min.", "BoltzTraP2, band interpolation and Boltzmann transport, 3 runs (12 atoms): from 5 s (16 bands, 281 irreducible k-points) to 32 s (18 bands, 2,212 irreducible k-points) on 4 vCPUs (AMD EPYC), summing to 43 s.", "Together these used 92 vCPU-minutes."]}}